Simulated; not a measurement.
{"formula": "CuAu5Ga4", "space_group": "C2/m", "property": "optical response and colour of a metal", "method": {"name": "r²SCAN", "program": "dft", "known_error": "In our tests on 21 metals, its reflectance near 633 nm missed the measured one by 4 percentage points in the median, but by 19 to 28 in copper, TiN and AuAl₂, and in an earlier test by 38 in VN."}, "notes": ["The spectrum is that of independent particles, without local fields or spin–orbit coupling. The free electrons' damping isn't calculated, but taken as 0.1 eV. The transitions between bands are smeared by 0.1 eV, and their lifetimes, which would smooth peaks and dips, are left out.", "A reflectance is a flat surface's at normal incidence, and the colour is that of its mirror reflection in daylight. They and ε are means over polarisations. The film is free-standing and has that mean ε, and the sunlight is AM1.5G. The sphere is far smaller than the wavelength, and a value for a range is a mean over photon energy.", "r²SCAN puts the filled d bands of Au too high, so any transitions from them begin too low, in a true metal by some tenths of an eV.", "The lowest plasmon is taken as the first energy at which ε₁ rises through zero with an ε₂ under 2, or under 5 if that zero is sharp. The strongest peak of energy loss can lie far higher. Over 8 eV ε₁ often grazes zero, so the plasmon can be many eV wide, and another zero could have counted. Its energy hasn't been tested against measurement."], "structure": {"cell": {"a": 18.417, "b": 3.548, "c": 5.508, "beta": 100.25}, "sites": [["Cu", "2a", 0, 0, 0], ["Au", "2c", 0, 0, 0.5], ["Au", "4i", 0.294, 0, 0.8822], ["Au", "4i", 0.3172, 0, 0.3977], ["Ga", "4i", 0.1197, 0, 0.2855], ["Ga", "4i", 0.4277, 0, 0.1707]], "relaxed_in": "r²SCAN", "starting_structure": "a calculated one from the Alexandria database"}, "values": {"unscreened_plasma_energy_of_free_electrons_eV": 6.0, "least_unscreened_plasma_energy_over_polarisations_eV": 5.6, "polarisation_of_plasmon_and_onset": "in the direction in which the crystal conducts best", "lowest_plasmon_eV": 11.59, "interband_onset_eV": null, "reflectance_percent": {"450 nm": 69, "550 nm": 73, "633 nm": 74, "650 nm": 74}, "permittivity_at_633_nm": {"ε1": -18, "ε2": 20}, "interband_ε2": {"0.5 eV": 115, "0.75 eV": 70, "1 eV": 59, "1.25 eV": 41, "1.5 eV": 32, "2 eV": 19, "3 eV": 9.1, "5 eV": 4.8}, "plasmonic_quality_−ε1/ε2_at_633_nm": 0.92, "colour_CIELAB": {"L*": 88, "a*": 0, "b*": 3, "C*": 3}, "sunlight_absorbed_by_an_opaque_piece_percent": 24, "daylight_through_a_10_nm_film_percent": 21, "width_of_hyperbolic_range_eV": 0.0, "absorption_of_a_small_sphere_in_water_um2_per_um3": {"400 to 700 nm": 14, "700 to 1350 nm": 2.6}, "mean_interband_ε2_from_800_to_2500_nm": 59}, "ground_state": {"method": "r²SCAN", "program": "dft", "energy_above_hull_meV_per_atom": 50, "magnetic_order": "none"}, "notes_on_the_results": {"notes": ["The free electrons' plasma energy is 6.00 eV (6.3 nearly perpendicular to the ab plane, 6.1 along b and 5.6 at 9° from a). The plasmon is given for light polarised in the direction in which the crystal conducts best. With the transitions between bands, the lowest plasmon lies at 11.59 eV, where that polarisation's ε₁ rises through zero and ε₂, with the free electrons' part, is 1.5.", "For light polarised in the direction in which the crystal conducts best, the ε₂ of the transitions between bands is already over 1 at 0.3 eV, the lowest energy that is looked at, so no onset is given. A clear window, in which it stays under 1 just above the plasmon, is looked for only where the plasmon lies under 5 eV.", "At 633 nm, depending on the polarisation, the reflectance runs from 68 to 77%, a contrast of 8 points by the unrounded values.", "The absorption of a small sphere of it in water has no strong, clear peak between 0.5 and 5 eV, but rises to 109 μm² per μm³ by 5 eV. The sphere's plasmon needs ε₁ near −3.5 and a small ε₂."]}, "run_times": {"this_property": ["r²SCAN single point with independent-particle optics (10 atoms, 336 k-points, 168-point k-mesh for the optics, 139 bands, k·p interpolation between the k-points): 2.0 min on 4 vCPUs (Intel Xeon)."]}}